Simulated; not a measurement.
{"formula": "Cu3CdTi4O12", "space_group": "Im-3", "property": "electronic permittivity and Born charges", "method": {"name": "HSE06 perturbation theory, with the ions held, on the structure from r²SCAN, in its magnetic order", "program": "dft", "known_error": "In our tests of HSE06 on 15 magnetic insulators, beside four in which it gave no value or didn't finish, the electronic permittivity was typically 6% from the measured one, and no crystal's mean error was much over 10%, except in two compounds of Eu, whose values were 20 and 51% too high."}, "notes": ["The indices and the reflectance, at normal incidence, hold well below the gap and above the vibrations, and the polarisability is by Clausius and Mossotti's relation.", "Tensors have x along a and y in the plane of a and b, and a Born tensor is that of the atom at its site's listed position, with a row for each direction of the field.", "The structure's stability wasn't tested in HSE06.", "The remaining notes are on the crystal's structure and ground state.", "r²SCAN can choose the wrong magnetic order, or give one to a crystal that really has none."], "caution": "Some of these results are doubtful; see the notes after them.", "structure": {"cell": {"a": 7.384}, "sites": [["Cu", "6b", 0, 0.5, 0.5], ["Cd", "2a", 0, 0, 0], ["Ti", "8c", 0.25, 0.25, 0.25], ["O", "24g", 0, 0.1782, 0.3047]], "relaxed_in": "r²SCAN", "starting_structure": "a measured one from the Crystallography Open Database"}, "values": {"electronic_permittivity": 6.01, "refractive_index": 2.45, "principal_refractive_indices": [2.451, 2.451, 2.451], "birefringence": 0.0, "reflectance_below_the_gap": 0.177, "electronic_polarisability_Å3_per_formula_unit": 30.1, "electronic_permittivity_tensor": [[6.01, 0, 0], [0, 6.01, 0], [0, 0, 6.01]], "born_charges_e": [{"site": "Cu", "mean": 2.09, "tensor": [[2.58, 0, 0], [0, 1.27, 0], [0, 0, 2.42]]}, {"site": "Cd", "mean": 2.7}, {"site": "Ti", "mean": 6.58, "tensor": [[6.58, 0.48, -0.25], [-0.25, 6.58, 0.48], [0.48, -0.25, 6.58]]}, {"site": "O", "mean": -2.94, "tensor": [[-4.84, 0, 0], [0, -1.99, 0.19], [0, 0.42, -2.0]]}]}, "ground_state": {"method": "r²SCAN", "program": "dft", "energy_above_hull_meV_per_atom": 32, "magnetic_order": "antiferromagnetic"}, "notes_on_the_results": {"notes": ["Where the gap without exact exchange is narrow or closed, as it is here, HSE06's electronic permittivity can be far off.", "The remaining notes are on the crystal's structure and ground state.", "Without a U, the gap in r²SCAN of a compound with moments on an open d shell can be several times too narrow."]}, "run_times": {"this_property": ["HSE06 single point (40 atoms, 3×3×3 k-mesh, spin-polarised): 66 s on 16 vCPUs (AMD EPYC).", "HSE06 DFPT permittivity and Born charges with their ground state (40 atoms, 3×3×3 k-mesh, spin-polarised): 7.5 min on 32 vCPUs (AMD EPYC).", "Together these used 4.3 vCPU-hours."]}}